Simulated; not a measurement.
{"formula": "MoPt6Ag", "space_group": "P4/mmm", "property": "electric field gradients and quadrupole couplings", "method": {"name": "r²SCAN", "program": "dft", "known_error": "These runs use the DFT code's usual PAW data, as the ground state did."}, "notes": ["The gradients are for atoms at rest. Vzz is the tensor's principal value of largest size. A coupling is the size of eQVzz/h, for the isotope's tabulated quadrupole moment Q (Stone, IAEA, INDC(NDS)-0833, 2021). A site's number counts its element's sites in the structure's order.", "Spin–orbit coupling is left out, which can move the gradients at and beside Pt. In our tests it moved some heavy elements' by next to nothing, and Bi's in Bi₂Se₃ by over half.", "The gradients are those of the magnetic state, whose order, uneven filling of the orbitals or slight distortion can give a site a gradient or an asymmetry that the structure's symmetry forbids. Where it makes a site's atoms differ, the largest is given. An NQR line leaves out the hyperfine field of that order, which would split it."], "caution": "Some of these results are doubtful; see the notes after them.", "values": {"sites": {"Mo": {"Vzz_1e21_V_per_m2": 1.29, "asymmetry": 0.0, "isotope": "95Mo", "quadrupole_coupling_size_MHz": 0.685, "highest_NQR_line_MHz": 0.205}, "Pt1": {"Vzz_1e21_V_per_m2": -5.84, "asymmetry": 0.0, "Vzz_axis": "along c"}, "Pt2": {"Vzz_1e21_V_per_m2": 4.16, "asymmetry": 0.0, "Vzz_axis": "along c"}, "Pt3": {"Vzz_1e21_V_per_m2": -5.97, "asymmetry": 0.52, "Vzz_axis": "at right angles to c"}, "Ag": {"Vzz_1e21_V_per_m2": 3.83, "asymmetry": 0.0}}}, "structure": {"cell": {"a": 3.967, "c": 7.83}, "sites": [["Mo", "1a", 0, 0, 0], ["Pt", "1c", 0.5, 0.5, 0], ["Pt", "1d", 0.5, 0.5, 0.5], ["Pt", "4i", 0, 0.5, 0.2403], ["Ag", "1b", 0, 0, 0.5]], "relaxed_in": "r²SCAN", "starting_structure": "a calculated one from the Alexandria database"}, "ground_state": {"method": "r²SCAN", "program": "dft", "energy_above_hull_meV_per_atom": 17, "magnetic_order": "antiferromagnetic", "kind_of_order_is_decided_in_this_method": false}, "notes_on_the_results": {"notes": ["By Löwdin's projections in the DFT code, Pt1's d orbitals hold 8.89 electrons, and dxy + dx²−y² − (dxz + dyz)/2 − dz² is −0.06, with z along the axis of Vzz; Pt2's d orbitals hold 9.07 electrons, and dxy + dx²−y² − (dxz + dyz)/2 − dz² is +0.14, with z along the axis of Vzz; Pt3's d orbitals hold 8.94 electrons, and dxy + dx²−y² − (dxz + dyz)/2 − dz² is 0.00, with z along the axis of Vzz. These counts move charge from anions to cations, so they compare only between sites with like neighbours, and to about 0.03 electron. A positive imbalance makes Vzz more positive, but uneven p orbitals, which aren't counted, often outweigh it.", "The gradient at Pt1, Pt2 and Pt3 is what is left of large parts that cancel.", "At Mo and Ag, a coarser mesh of k-points may change the gradient by up to a quarter, or by 0.04 × 10²¹ V/m² where it is small.", "We haven't compared a gradient at Pt1, Pt2 and Pt3 with measurement, so the known error doesn't cover it.", "The remaining notes are on the crystal's structure and ground state.", "The magnetic order is undecided, since the lowest states are too close to rank with confidence. DFT often gives a metal weak moments that the real one lacks, so this one's may not be real.", "Spin–orbit coupling takes the ground state's largest spin moment from 0.28 to 0.19 μB."]}, "run_times": {"this_property": ["r²SCAN single point with electric field gradients (16 atoms, 768 k-points, spin-polarised): 2.6 min on 16 vCPUs (Intel Xeon).", "r²SCAN single point with electric field gradients on a coarser k-mesh as a check (16 atoms, 392 k-points, spin-polarised): 4.0 min on 4 vCPUs (Intel Xeon).", "r²SCAN single point (16 atoms, 392 k-points, spin-polarised): 47 s on 16 vCPUs (AMD EPYC).", "Together these used 70 vCPU-minutes."]}}